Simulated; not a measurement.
{"formula": "Ag2SnBi", "space_group": "P4/mmm", "property": "orbital make-up of the electronic states", "method": {"name": "r²SCAN, with Löwdin's projections of the states", "program": "our DFT code", "known_error": "In our tests on 61 crystals, our DFT code and VASP agreed within 0.05 eV on a centre and 1 point on a share nine times in ten, but another choice of orbitals often changes a share by 10 to 60% of itself, and typically moves a centre by 0.1 eV, or by 0.3 for an early metal's d and 0.7 for a metal's p."}, "notes": ["Our DFT code projects the states on free atoms' orbitals, made orthogonal by Löwdin's method, and our own script averages over energy, so counts and shares are approximate.", "A shell's centre is the mean energy of the middle 80% of its filled states, over all its element's atoms, and its marks are the means around their 10% and 90% points. Its count includes its share of the bonds, so a formally empty shell has one too.", "Energies are from the Fermi level, and states are counted down to −12 eV, or −17 for Sn 5s, Sn 5p, Bi 6s and Bi 6p. A shell may have gaps between its marks, so its centre is a mean and needn't be a level. Weight in a distant band can pull a mark far out, and the centre too.", "Densities of states are of both spins, and are converged to about 5%, except beside narrow peaks and in dips. Those at the Fermi level are averaged over about 0.1 eV, so beside a steep edge they take in its tail.", "The rest of the states lies in shells that aren't named, such as most elements' outer s, or in no orbital, as between the atoms. Most metals' empty p shells aren't projected on, so their neighbours' counts and shares take in part of that weight.", "These states are calculated without spin–orbit coupling, which would split Bi 6p and Sn 5p.", "The remaining notes are on the crystal's structure and ground state.", "r²SCAN puts grey tin, the reference for Sn, about 0.1 eV per atom too far below white tin, the metal (against the real difference in Mehl et al., arXiv:2010.07168). So a metal's formation energy can be about 0.1 eV too high for each Sn atom, as our fit to measured intermetallics also finds, with a wide scatter. That changes its energy above the hull only where elemental Sn is a competing phase."], "values": {"filled_shells": {"Ag 4d": {"electrons_per_atom": 9.8, "centre_eV": -5.1, "lower_mark_eV": -5.8, "upper_mark_eV": -4.2}, "Sn 5s": {"electrons_per_atom": 1.8, "centre_eV": -6.82, "lower_mark_eV": -9.4, "upper_mark_eV": -1.5}, "Sn 5p": {"electrons_per_atom": 2.7, "centre_eV": -3.34, "lower_mark_eV": -7.2, "upper_mark_eV": -0.6}, "Bi 6s": {"electrons_per_atom": 1.9, "centre_eV": -11.07, "lower_mark_eV": -12.3, "upper_mark_eV": -4.5}, "Bi 6p": {"electrons_per_atom": 3.4, "centre_eV": -3.17, "lower_mark_eV": -6.5, "upper_mark_eV": -0.7}}, "states_at_the_fermi_level_per_eV_per_atom": 0.38, "mean_states_per_eV_per_atom_in_ranges_from_the_fermi_level": {"−1.5 to 0 eV": 0.37, "−0.3 to 0 eV": 0.34, "0 to 0.3 eV": 0.38, "0 to 1.5 eV": 0.43}, "shares_at_the_fermi_level_percent": {"Bi 6p": 41, "Sn 5p": 30, "Ag 4d": 7, "Sn 5s": 6, "Bi 6s": 1, "the rest": 15}, "states_at_the_fermi_level_per_eV_per_atom_of_its_element": {"Ag 4d": 0.053, "Sn 5s": 0.085, "Sn 5p": 0.46, "Bi 6s": 0.016, "Bi 6p": 0.62}}, "structure": {"cell": {"a": 3.788, "c": 6.498}, "sites": [["Ag", "2g", 0, 0, 0.2263], ["Sn", "1c", 0.5, 0.5, 0], ["Bi", "1d", 0.5, 0.5, 0.5]], "relaxed_in": "r²SCAN", "starting_structure": "a calculated one from the Alexandria database"}, "ground_state": {"method": "r²SCAN", "program": "our DFT code", "energy_above_hull_meV_per_atom": 195, "magnetic_order": "none"}, "notes_on_the_results": {"notes": ["Within 1.5 eV of the Fermi level the density of states, per eV and atom and averaged over about 0.1 eV, is highest (0.47) at −1.15 eV. Within 1.5 eV of the Fermi level it is lowest (0.29) at −0.50 eV."]}, "run_times": {"this_property": ["Our DFT code, r²SCAN single point with density of states (4 atoms, 486 k-points, 2,890-point k-mesh for the density of states): 37 s on 4 vCPUs (Intel Xeon)."]}}